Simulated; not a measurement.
{"property": "core-level binding energies and their shifts (XPS)", "surface": "α-cristobalite SiO₂(101) with 4.9 single silanols per nm²", "species": "What this step leaves on the surface.", "step": "Hydrogen transfer between ligands, on α-cristobalite SiO₂(101) with 4.9 single silanols per nm²: first Hf(NEtMe)₄ binds at O–H and loses NEtMe as HNEtMe; and in this step one grafted NEtMe takes a hydrogen from another and leaves as HNEtMe", "equation": "O–Hf(NEtMe)₃* → O–Hf(NEtMe)(NMeCHMe)* + HNEtMe", "notation": "A star marks what is bound to the surface. The atoms before a grafted atom count the surface's hydrogens that its ligands have taken, and it may be bonded to more. NEtMe is ethylmethylamido.", "molecules": ["Hf(NEtMe)₄, tetrakis(ethylmethylamido)hafnium (TEMAH)", "HNEtMe, ethylmethylamine"], "structure_from": "r²SCAN+rVV10 in our DFT code relaxed it, after a search with a learned potential. Nothing here shows that the step occurs, and the product may have lower forms.", "series": ["Core levels after a step on several surfaces: first Hf(NEtMe)₄ binds at X–H and loses NEtMe as HNEtMe; and in this step one grafted NEtMe takes a hydrogen from another and leaves as HNEtMe, changing the surface", "Core levels after a step on α-cristobalite SiO₂(101) with 4.9 single silanols per nm²: first M(NEtMe)₄ binds at O–H and loses NEtMe as HNEtMe; and in this step one grafted NEtMe takes a hydrogen from another and leaves as HNEtMe, changing the central atom M", "Core levels after a step on α-cristobalite SiO₂(101) with 4.9 single silanols per nm²: first HfL₄ binds at O–H and loses L as HL; and in this step one grafted L takes a hydrogen from another and leaves as HL, changing the ligand L"], "slab": "The slab was cut from the bulk crystal, with two sheets of tetrahedra. Its lowest layers are held at the bulk's places, and their cut bonds are capped with H. Its top was annealed with the learned potential PET-MAD-S 1.6, and r²SCAN+rVV10 then chose among several forms. Here its cell has 64 O, 32 Si, 30 H, Hf, 6 C and 2 N in all, on 1.63 nm², which makes 0.61 of the added species per nm².", "definition": "A binding energy is the energy that takes one electron out of that atom's core shell, with the other electrons relaxed and the nuclei held, as in the main line of an X-ray photoelectron spectrum (XPS). It counts from the clean face's vacuum level, with the substrate's own lines held where they are on the clean face, as spectra are aligned in practice. A measured spectrum counts from the sample's Fermi level, and so lies several eV lower, so it's the distances between the lines here, the substrate's included, that compare with one. A shift is this line less the other, so that a positive one is a higher binding energy. Its initial-state part is the change in the depth of the shell's Kohn–Sham level without a hole, and its final-state part is the rest, which is negative where the hole is better screened. Satellites, multiplets and vibrations are left out.", "method": "Plane-wave PAW DFT in VASP 6.6.1, in r²SCAN, HSE06 and PBEsol, all on that one structure, with a cutoff of 450 eV, real-space projectors, Gaussian smearing of 0.05 eV, the Γ point, and the Coulomb kernel cut off across the vacuum. The PAW files are O, Si_GW, H, Hf_sv_GW, C and N_GW. Each energy is the difference of two self-consistent total energies, with and without the hole (ΔSCF). The hole is spherical and has no spin, and the rest of the core is frozen. The runs have no spin. The electron leaves the slab. Our own classical correction turns the thin slab, with a hole in every cell, into a thick solid with one hole. It treats the hole as a charge in a layered dielectric (after Komsa and Pasquarello, Phys. Rev. Lett. 110, 095505, 2013), whose permittivity is the slab's own answer to a field in r²SCAN. With a hole the bands' fillings are held, with few or no empty bands, so VASP's warnings of too few bands and of their order are expected. The energy is minimised until a step gains under 3 meV, or for at most 16 steps (twice, if those still gain over 30), in PBEsol from the ground state's orbitals, and then in each other functional from the last one's. That aims at the state which grows out of the ground state, though where the hole pulls an empty level down, electrons can drift into it. Charges are Bader's, from critic2, and count the hole's own. They're only a rough guide to a shift, since a hole makes its atom's basin swell, and the border between two atoms of one element moves easily. So a species' gain of Bader electrons overstates what the hole draws from the slab, most of all where its atom is bonded to the surface. A bond here is a distance within about 0.4 Å of the sum of two covalent radii.", "scale": "The calculation gives only differences, so each functional is made to match one measured line of each element, which no shift depends on: Hf 4f7/2 at 14.2 eV from the Fermi level in hafnium (as given by the X-Ray Data Booklet), with HSE06 made to match r²SCAN on HfCl4 gas instead; N 1s at 405.52 eV in NH3 gas (as given by Jana and Herbert, 2023); C 1s at 290.84 eV in CH4 gas (as given by Wang and Chong, 2025); O 1s at 539.9 eV in H2O gas (as given by Ozaki et al., 2016); Si 2p3/2 at 107.1 eV in SiH4 gas (our estimate from the 107.3 eV that Ozaki et al., 2016 give for Si 2p, which we take for the doublet's centre). ", "known_errors": "Our lab check was on OH, water and small molecules on oxides, half of them on TiO₂. r²SCAN missed 14 measured shifts between two lines of one element in one sample by 0.30 eV on average, or 11% of their mean size (HSE06 by 0.31 eV and PBEsol by 0.29 eV), and by 1.1 at most, and had the right sign in 14 of the 14 of 0.2 eV or more. It missed 4 distances between lines of unlike elements by 0.34 eV on average, or 0.16% (HSE06 by 0.26 eV and PBEsol by 0.53 eV), and by 0.5 at most. That met our own marks. It had no case like this one, with such a species on this sort of substrate, so these values' errors may be larger. A transition metal's own line in a compound is less sure: r²SCAN missed 6 measured shifts of Ti, Cr, Fe and Co between gases by 0.45 eV on average, or 18% (HSE06 by 0.30 eV). The scale of Hf is set in a metallic crystal, and carries over to other materials less well. On such scales r²SCAN's binding energies of gases were off from measurements by -0.1 to +0.1 eV for Sn, -1.2 to -0.3 eV for Ti, -1.1 to -0.3 eV for Cr, +0.3 to +0.4 eV for Fe and +0.2 to +0.9 eV for Co (at most 0.3%), and no other element was tested. A distance between such a line and another element's has that error too, and shifts between like compounds should be surer. On the molecules by which we chose the PAW files, r²SCAN's shifts differed on average from those of all-electron PySCF, whose whole core relaxes, by 0.04 eV for Hf (2%; 3 molecules; 0.25 eV in the final-state part alone), 0.04 eV for N (1%; 8 molecules; 0.02 eV in the final-state part alone), 0.05 eV for C (1%; 10 molecules; 0.03 eV in the final-state part alone), 0.03 eV for O (2%; 8 molecules; 0.05 eV in the final-state part alone) and 0.18 eV for Si (7%; 6 molecules; 0.11 eV in the final-state part alone). In tests on a few insulators and semiconductors, a line moved by 0.03 eV on average and 0.16 at most with the holes twice as far apart, at the same coverage (21 holes, in PBEsol); by 0.03 eV on average and 0.10 at most with a thicker slab (9 holes, in PBEsol); by 0.01 eV on average and 0.08 at most with a finer k-mesh (15 holes, in PBEsol); by 0.03 eV on average and 0.13 at most with a cutoff of 600 eV and exact projectors (9 holes, in r²SCAN). Between our thin slabs of one compound, the distance of the substrate's own lines from each other varies by up to about 0.4 eV (0.7 in SrTiO₃). No shift of a surface species from a free molecule was checked against measurements, and such a one also has the error of the face's vacuum level. The lines are for this coverage, and include the field of the species in the other cells. In three PBEsol tests outside metals, a quarter of the coverage moved a line by 0.14 to 0.37 eV, or 14 to 27% of the species' change to the vacuum level. A line also depends on its structure: bonds 0.02 Å shorter moved one molecule's Hf 4f by 0.22 eV.", "doubts_on_the_structure": ["Each line's atom is described by its bonds in the structure that was used."], "substrate": {"about": "Its own lines are of a hole on one atom near the clean slab's middle, which is only 4 Å under its outermost atoms, moved by their initial-state shifts to the mean of that element's atoms there.", "binding_energy_eV": {"Si 2p3/2": {"r²SCAN": 108.64, "HSE06": 108.69, "PBEsol": 108.4}, "O 1s": {"r²SCAN": 537.97, "HSE06": 537.95, "PBEsol": 537.94}}, "electronic_permittivity_in_the_slab's_middle_in_r²SCAN": 2.2, "change_of_the_vacuum_level_from_the_clean_face's_in_r²SCAN_eV": -0.11}, "lines": [{"line": "Hf 4f7/2", "atom": "Hf1", "which_is": "Hf in C6H15HfN2, bonded to 2 N and C, and to 2 O of the surface", "atoms_like_it_with_itself": 1, "bond_lengths_ang": {"N": [1.94, 2.12], "C": [2.19], "surface O": [2.0, 2.26]}, "height_over_the_clean_face's_outermost_heavy_atom_ang": 1.1, "binding_energy_eV": {"r²SCAN": 20.86, "HSE06": 20.83, "PBEsol": 20.62}, "shifts": [{"from": "free Hf(NEtMe)4's Hf bonded to 4 N", "eV": {"r²SCAN": 0.72, "HSE06": 0.7, "PBEsol": 0.76}, "initial-state_part_in_r²SCAN_eV": 1.01, "final-state_part_in_r²SCAN_eV": -0.29}], "in_r²SCAN": {"bader_charge_without_and_with_the_hole_e": [2.33, 2.36], "species'_gain_of_bader_electrons_with_the_hole": 0.26, "correction_for_the_hole's_images_already_included_eV": 2.26}}, {"line": "N 1s", "atom": "N2", "which_is": "N in C6H15HfN2, bonded to 2 C and Hf", "atoms_like_it_with_itself": 1, "bond_lengths_ang": {"C": [1.43, 1.47], "Hf": [1.94]}, "height_over_the_clean_face's_outermost_heavy_atom_ang": 2.8, "binding_energy_eV": {"r²SCAN": 402.51, "HSE06": 402.56, "PBEsol": 402.74}, "shifts": [{"from": "free Hf(NEtMe)4's N bonded to 2 C and Hf", "eV": {"r²SCAN": -0.24, "HSE06": -0.25, "PBEsol": -0.19}, "initial-state_part_in_r²SCAN_eV": 0.28, "final-state_part_in_r²SCAN_eV": -0.52}], "in_r²SCAN": {"bader_charge_without_and_with_the_hole_e": [-1.29, -1.19], "species'_gain_of_bader_electrons_with_the_hole": 0.15, "correction_for_the_hole's_images_already_included_eV": 2.3}}, {"line": "N 1s", "atom": "N3", "which_is": "N in C6H15HfN2, bonded to 2 C and Hf", "atoms_like_it_with_itself": 1, "bond_lengths_ang": {"C": [1.47, 1.47], "Hf": [2.12]}, "hydrogen_bonds": ["accepted from O, 1.55 Å from the H"], "height_over_the_clean_face's_outermost_heavy_atom_ang": 1.6, "binding_energy_eV": {"r²SCAN": 403.16, "HSE06": 403.23, "PBEsol": 403.34}, "shifts": [{"from": "free Hf(NEtMe)4's N bonded to 2 C and Hf", "eV": {"r²SCAN": 0.4, "HSE06": 0.41, "PBEsol": 0.4}, "initial-state_part_in_r²SCAN_eV": 0.83, "final-state_part_in_r²SCAN_eV": -0.43}], "in_r²SCAN": {"bader_charge_without_and_with_the_hole_e": [-1.29, -1.2], "species'_gain_of_bader_electrons_with_the_hole": 0.18, "correction_for_the_hole's_images_already_included_eV": 2.26}}, {"line": "C 1s", "atom": "C4", "which_is": "C in C6H15HfN2, bonded to 3 H and N", "atoms_like_it_with_itself": 2, "bond_lengths_ang": {"H": [1.09, 1.1, 1.1], "N": [1.43]}, "height_over_the_clean_face's_outermost_heavy_atom_ang": 3.9, "binding_energy_eV": {"r²SCAN": 290.5, "HSE06": 290.52, "PBEsol": 290.52}, "shifts": [{"from": "free Hf(NEtMe)4's C bonded to 3 H and N (the mean of 4 such atoms, at 290.79 eV in r²SCAN, which lie from 290.73 to 290.92)", "eV": {"r²SCAN": -0.28, "HSE06": -0.29, "PBEsol": -0.24}, "initial-state_part_in_r²SCAN_eV": 0.07, "final-state_part_in_r²SCAN_eV": -0.35}], "in_r²SCAN": {"bader_charge_without_and_with_the_hole_e": [0.44, -0.72], "species'_gain_of_bader_electrons_with_the_hole": 0.11, "range_of_the_like_atoms'_initial-state_shifts_from_this_one_eV": [0.0, 0.33], "correction_for_the_hole's_images_already_included_eV": 2.4}}, {"line": "C 1s", "atom": "C5", "which_is": "C in C6H15HfN2, bonded to H, N, C and Hf", "atoms_like_it_with_itself": 1, "bond_lengths_ang": {"H": [1.1], "N": [1.47], "C": [1.52], "Hf": [2.19]}, "height_over_the_clean_face's_outermost_heavy_atom_ang": 2.6, "binding_energy_eV": {"r²SCAN": 288.84, "HSE06": 288.91, "PBEsol": 289.01}, "shifts": [{"from": "free Hf(NEtMe)4's C bonded to 2 H, N and C", "eV": {"r²SCAN": -1.98, "HSE06": -1.95, "PBEsol": -1.83}, "initial-state_part_in_r²SCAN_eV": -0.84, "final-state_part_in_r²SCAN_eV": -1.14}], "in_r²SCAN": {"bader_charge_without_and_with_the_hole_e": [0.01, -0.82], "species'_gain_of_bader_electrons_with_the_hole": 0.14, "correction_for_the_hole's_images_already_included_eV": 2.3}}, {"line": "C 1s", "atom": "C6", "which_is": "C in C6H15HfN2, bonded to 2 H, N and C", "atoms_like_it_with_itself": 1, "bond_lengths_ang": {"H": [1.09, 1.1], "N": [1.47], "C": [1.52]}, "height_over_the_clean_face's_outermost_heavy_atom_ang": 2.9, "binding_energy_eV": {"r²SCAN": 290.79, "HSE06": 290.83, "PBEsol": 290.8}, "shifts": [{"from": "free Hf(NEtMe)4's C bonded to 2 H, N and C", "eV": {"r²SCAN": -0.03, "HSE06": -0.03, "PBEsol": -0.03}, "initial-state_part_in_r²SCAN_eV": 0.44, "final-state_part_in_r²SCAN_eV": -0.47}], "in_r²SCAN": {"bader_charge_without_and_with_the_hole_e": [0.35, -0.75], "species'_gain_of_bader_electrons_with_the_hole": 0.1, "correction_for_the_hole's_images_already_included_eV": 2.35}}, {"line": "C 1s", "atom": "C7", "which_is": "C in C6H15HfN2, bonded to 3 H and C", "atoms_like_it_with_itself": 1, "bond_lengths_ang": {"H": [1.09, 1.1, 1.1], "C": [1.52]}, "height_over_the_clean_face's_outermost_heavy_atom_ang": 2.5, "binding_energy_eV": {"r²SCAN": 289.3, "HSE06": 289.32, "PBEsol": 289.34}, "shifts": [{"from": "free Hf(NEtMe)4's C bonded to 3 H and C", "eV": {"r²SCAN": -0.8, "HSE06": -0.8, "PBEsol": -0.77}, "initial-state_part_in_r²SCAN_eV": -0.17, "final-state_part_in_r²SCAN_eV": -0.63}], "in_r²SCAN": {"bader_charge_without_and_with_the_hole_e": [0.03, -1.08], "species'_gain_of_bader_electrons_with_the_hole": 0.09, "correction_for_the_hole's_images_already_included_eV": 2.3}}, {"line": "C 1s", "atom": "C8", "which_is": "C in C6H15HfN2, bonded to 3 H and C", "atoms_like_it_with_itself": 1, "bond_lengths_ang": {"H": [1.09, 1.09, 1.09], "C": [1.52]}, "height_over_the_clean_face's_outermost_heavy_atom_ang": 4.1, "binding_energy_eV": {"r²SCAN": 289.95, "HSE06": 289.96, "PBEsol": 289.96}, "shifts": [{"from": "free Hf(NEtMe)4's C bonded to 3 H and C", "eV": {"r²SCAN": -0.15, "HSE06": -0.15, "PBEsol": -0.14}, "initial-state_part_in_r²SCAN_eV": 0.27, "final-state_part_in_r²SCAN_eV": -0.42}], "in_r²SCAN": {"bader_charge_without_and_with_the_hole_e": [-0.02, -1.11], "species'_gain_of_bader_electrons_with_the_hole": 0.1, "correction_for_the_hole's_images_already_included_eV": 2.42}}, {"line": "O 1s", "atom": "O9", "which_is": "surface O bonded to H and Si, and to Hf of the species", "atoms_like_it_with_itself": 1, "bond_lengths_ang": {"H": [0.97], "Si": [1.67], "species Hf": [2.26]}, "height_over_the_clean_face's_outermost_heavy_atom_ang": 0.0, "binding_energy_eV": {"r²SCAN": 539.68, "HSE06": 539.7, "PBEsol": 539.57}, "shifts": [{"from": "the substrate's own line", "eV": {"r²SCAN": 1.71, "HSE06": 1.75, "PBEsol": 1.63}, "initial-state_part_in_r²SCAN_eV": 1.59, "final-state_part_in_r²SCAN_eV": 0.12}], "in_r²SCAN": {"bader_charge_without_and_with_the_hole_e": [-1.45, -0.89], "correction_for_the_hole's_images_already_included_eV": 2.14}}, {"line": "O 1s", "atom": "O10", "which_is": "surface O bonded to Si, and to Hf of the species", "atoms_like_it_with_itself": 1, "bond_lengths_ang": {"Si": [1.59], "species Hf": [2.0]}, "height_over_the_clean_face's_outermost_heavy_atom_ang": -0.3, "binding_energy_eV": {"r²SCAN": 536.3, "HSE06": 536.29, "PBEsol": 536.34}, "shifts": [{"from": "the substrate's own line", "eV": {"r²SCAN": -1.67, "HSE06": -1.66, "PBEsol": -1.6}, "initial-state_part_in_r²SCAN_eV": -1.02, "final-state_part_in_r²SCAN_eV": -0.65}], "in_r²SCAN": {"bader_charge_without_and_with_the_hole_e": [-1.5, -0.84], "correction_for_the_hole's_images_already_included_eV": 2.11}}], "agreement_of_the_functionals": {"shifts_whose_sign_they_agree_on": 9, "shifts_whose_sign_they_disagree_on": 0, "other_shifts_within_0.1_eV_of_zero_in_one_or_more": 1, "their_mean_span": "0.06 eV, or 7% of the shifts' mean size"}, "clean_face's_top_atoms'_binding_energies_in_r²SCAN_eV": ["O bonded to H and Si, 0.3 Å deep: 538.52", "O bonded to 2 Si, 1.3 Å deep: 538.13", "O bonded to 2 Si, 1.9 Å deep: 538.04", "O bonded to 2 Si, 2.9 Å deep: 537.98"], "structure": {"about": "In Å, with z along the outward normal. The atoms with lines are numbered, and the rest of the species and the slab's nearest atoms follow.", "cell_ang": [[12.857, 0.0, 0.0], [-2.052, 12.692, 0.0], [0.0, 0.0, 24.0]], "atoms": ["Hf1 0.00 0.00 0.00", "N2 -0.60 -0.83 1.65", "N3 0.05 2.06 0.51", "C4 -1.47 -1.21 2.72", "C5 0.74 -1.42 1.49", "C6 -0.54 2.47 1.79", "C7 0.75 -2.93 1.33", "C8 0.36 2.24 3.00", "O9 1.98 -0.17 -1.09", "O10 -1.24 -0.55 -1.46", "C 1.19 2.91 0.14", "H 1.28 2.82 2.94", "H 0.61 1.18 3.08", "H -0.16 2.54 3.92", "H -1.47 1.92 1.93", "H -0.81 3.53 1.73", "H 0.91 3.97 0.24", "H 1.46 2.75 -0.90", "H 2.07 2.74 0.76", "H 0.39 -3.45 2.23", "H 1.76 -3.30 1.14", "H 0.13 -3.26 0.49", "H 1.43 -1.10 2.29", "H -1.01 -0.98 3.70", "H -1.68 -2.29 2.71", "H -2.42 -0.68 2.65", "H 2.52 -0.87 -0.72", "H -1.04 2.57 -0.46", "Si -1.52 -1.19 -2.89", "Si 2.31 0.48 -2.60", "O 0.93 1.27 -2.88", "O -1.79 2.98 -1.07", "O -1.04 -0.12 -4.04", "O -0.67 -2.56 -3.07", "O 3.57 1.46 -2.47", "O 2.52 -0.70 -3.66", "O -3.06 -1.62 -3.18", "O 2.49 -3.70 -1.46", "H 3.40 -3.74 -1.13", "O -0.17 4.64 -2.45", "O 2.36 4.77 -3.12", "Si -0.25 1.29 -4.02", "Si -1.46 3.64 -2.49"]}, "run_times": ["the ground state of a slab in VASP, in PBEsol and then r²SCAN and then HSE06, with its answer to a field (135 atoms): 1,955 s on 16 vCPUs (AMD EPYC).", "a core hole of a slab in VASP, in PBEsol and then r²SCAN and then HSE06, 10 runs (135 atoms): 915 to 1,207 s each on 16 vCPUs (AMD EPYC, Intel Xeon)."]}